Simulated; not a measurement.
{"formula": "ScMnNi", "space_group": "Imma", "property": "orbital make-up of the electronic states", "method": {"name": "r²SCAN, with Löwdin's projections of the states", "program": "our DFT code", "known_error": "In our tests on 61 crystals, our DFT code and VASP agreed within 0.05 eV on a centre and 1 point on a share nine times in ten, but another choice of orbitals often changes a share by 10 to 60% of itself, and typically moves a centre by 0.1 eV, or by 0.3 for an early metal's d and 0.7 for a metal's p."}, "notes": ["Our DFT code projects the states on free atoms' orbitals, made orthogonal by Löwdin's method, and our own script averages over energy, so counts and shares are approximate.", "A shell's centre is the mean energy of the middle 80% of its filled states, over all its element's atoms, and its marks are the means around their 10% and 90% points. Its count includes its share of the bonds, so a formally empty shell has one too.", "Energies are from the Fermi level, and states are counted down to −12 eV, or −17 for Sc 3d. A shell may have gaps between its marks, so its centre is a mean and needn't be a level. Weight in a distant band can pull a mark far out, and the centre too.", "Densities of states are of both spins, and are converged to about 5%, except beside narrow peaks and in dips. Those at the Fermi level are averaged over about 0.1 eV, so beside a steep edge they take in its tail.", "The rest of the states lies in shells that aren't named, such as most elements' outer s, or in no orbital, as between the atoms. Most metals' empty p shells aren't projected on, so their neighbours' counts and shares take in part of that weight.", "The d shell of Sc is wide enough to take in part of the neighbours' states, so its weight in the filled states and at the Fermi level can be too high.", "The remaining notes are on the crystal's structure and ground state.", "r²SCAN can give a metal moments that are too large, or that the real one lacks, and can choose the wrong order.", "r²SCAN's large moments on Mn made several metals' volumes over 5% too large in our tests."], "structure": {"cell": {"a": 5.188, "b": 5.074, "c": 6.846}, "sites": [["Sc", "4e", 0, 0.25, 0.6303], ["Mn", "4c", 0.25, 0.25, 0.25], ["Ni", "4a", 0, 0, 0]], "relaxed_in": "r²SCAN", "starting_structure": "a calculated one from the Alexandria database"}, "values": {"filled_shells": {"Sc 3d": {"electrons_per_atom": 2.0, "centre_eV": -1.82, "lower_mark_eV": -4.0, "upper_mark_eV": -0.3}, "Mn 3d": {"electrons_per_atom": 5.7, "centre_eV": -2.49, "lower_mark_eV": -4.0, "upper_mark_eV": -0.8}, "Ni 3d": {"electrons_per_atom": 8.8, "centre_eV": -2.23, "lower_mark_eV": -3.5, "upper_mark_eV": -1.2}}, "states_at_the_fermi_level_per_eV_per_atom": 0.57, "mean_states_per_eV_per_atom_in_ranges_from_the_fermi_level": {"−1.5 to 0 eV": 0.96, "−0.3 to 0 eV": 0.53, "0 to 0.3 eV": 0.63, "0 to 1.5 eV": 0.89}, "shares_at_the_fermi_level_percent": {"Sc 3d": 34, "Mn 3d": 26, "Ni 3d": 15, "the rest": 25}, "states_at_the_fermi_level_per_eV_per_atom_of_its_element": {"Sc 3d": 0.58, "Mn 3d": 0.44, "Ni 3d": 0.26}}, "ground_state": {"method": "r²SCAN", "program": "our DFT code", "energy_above_hull_meV_per_atom": 0, "magnetic_order": "ferromagnetic"}, "notes_on_the_results": {"notes": ["Within 1.5 eV of the Fermi level the density of states, per eV and atom and averaged over about 0.1 eV, is highest (1.58) at the lower end of that range. Within 1.5 eV of the Fermi level it is lowest (0.47) at +0.50 eV."]}, "run_times": {"this_property": ["Our DFT code, r²SCAN single point with density of states (6 atoms, 10×10×10 k-mesh, 18×18×18 k-mesh for the density of states, spin-polarised): 56 s on 16 vCPUs (AMD EPYC)."]}}